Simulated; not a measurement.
{"formula": "Li4Al3Ge3O12I", "space_group": "P-43n", "property": "second-order optical susceptibility", "method": {"name": "r²SCAN perturbation theory to third order, for the electrons at low frequency with the ions held", "program": "The DFT code, with our own scripts for the figures over directions", "known_error": "In our tests on 17 crystals with gaps over 1.5 eV in r²SCAN, a main entry was typically 15% from the one measured with infrared light and at worst 3 times it, in NaNO₂, and small entries were far rougher."}, "notes": ["The response has local fields but no excitons, and keeps r²SCAN's own gap, which is about 3.9 eV on its k-mesh, though a mesh can miss the band edges.", "d is half of χ⁽²⁾, in Voigt's notation with x, y and z along a, b and c. Symmetry, and Kleinman's at low frequency, gives the entries that aren't listed, and all change sign in the inverted crystal.", "A powder's d is Kurtz and Perry's root mean square over orientations, which ignores phase matching. The largest d is a size, without its sign.", "Miller's ratio is the powder's d over the cube of the mean linear susceptibility.", "A direction in square brackets is a lattice vector's.", "The values leave out spin–orbit coupling.", "The remaining notes are on the crystal's structure and ground state.", "The gap in r²SCAN is typically 20 to 30% too narrow, by our tests.", "With spin–orbit coupling a gap in r²SCAN is usually too narrow, so it needn't be nearer the real one than the gap without."], "caution": "The crystal's structure or ground state is in some doubt; see the notes after the results.", "values": {"powder_d_pm_per_V": 0.66, "largest_d_with_pump_and_harmonic_polarised_alike_pm_per_V": 0.9, "light_polarised_for_that_d": "along [111]", "d_pm_per_V": {"d14": 0.78}, "refractive_index": 1.632, "miller_ratio_pm_per_V": 0.143}, "structure": {"cell": {"a": 8.725}, "sites": [["Li", "8e", 0.1897, 0.1897, 0.1897], ["Al", "6c", 0.25, 0.5, 0], ["Ge", "6d", 0.25, 0, 0.5], ["O", "24i", 0.0926, 0.3602, 0.6404], ["I", "2a", 0, 0, 0]], "relaxed_in": "r²SCAN", "starting_structure": "a calculated one from the Materials Project"}, "ground_state": {"method": "r²SCAN", "program": "dft", "energy_above_hull_meV_per_atom": 0, "magnetic_order": "none"}, "notes_on_the_results": {"notes": ["The remaining notes are on the crystal's structure and ground state.", "The competing phase LiI in space group P6_3mc has its ions in tetrahedra, and isn't the usual form, which is rock salt.", "The ground state's band edges weren't searched for again with spin–orbit coupling, so its gap with that may be too wide."]}, "run_times": {"this_property": ["r²SCAN DFPT Raman tensors and χ⁽²⁾ with their ground state (46 atoms, 2×2×2 k-mesh, 3×3×3 k-mesh for the density and further k-points of its own for the field's response): 4.9 min on 16 vCPUs (Intel Xeon)."]}}